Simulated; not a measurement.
{"formula": "RbZn2(SeO3)2(OH)", "space_group": "P-1", "property": "Bader charges", "method": {"name": "r²SCAN, with Bader's analysis of the density", "program": "our DFT code", "known_error": "In our tests on over 100 crystals, our DFT code's and VASP's mean charges of an element differed by 0.01 e in the median, and by about 0.3 e at most, in perchlorates, where our DFT code's match a calculation with all the electrons."}, "notes": ["Sites are numbered by element in the order of the structure's list, and are given only where an element's atoms differ by 0.05 e or more.", "A Bader charge is not an oxidation state: in a salt it's usually smaller, and in an alloy it also counts how the atoms share the space.", "Our own script averages the atoms' charges, and gives any maximum of the density on a bond between two like atoms of a non-metal or metalloid to those atoms.", "The remaining notes are on the crystal's structure and ground state.", "The gap in r²SCAN is typically 20 to 30% too narrow, by our tests."], "structure": {"cell": {"a": 4.903, "b": 7.371, "c": 11.818, "alpha": 89.73, "beta": 102.07, "gamma": 108.9}, "sites": [["Rb", "2i", 0.0352, 0.3731, 0.2098], ["Zn", "2i", 0.3007, 0.0069, 0.1434], ["Zn", "2i", 0.4203, 0.7043, 0.5753], ["H", "2i", 0.4074, 0.9714, 0.3478], ["Se", "2i", 0.1429, 0.2557, 0.5966], ["Se", "2i", 0.3701, 0.262, 0.9257], ["O", "2i", 0.1338, 0.0387, 0.8774], ["O", "2i", 0.1974, 0.2956, 0.4604], ["O", "2i", 0.2221, 0.7624, 0.4257], ["O", "2i", 0.3147, 0.4793, 0.6655], ["O", "2i", 0.3097, 0.7533, 0.1022], ["O", "2i", 0.4261, 0.251, 0.0727], ["O", "2i", 0.4703, 0.0871, 0.3065]], "relaxed_in": "r²SCAN", "starting_structure": "a calculated one from the Materials Project"}, "values": {"mean_charges_e": {"Rb": 0.9, "Zn": 1.36, "H": 0.6, "Se": 2.05, "O": -1.19}, "charges_of_unlike_sites_e": {"O1": -1.17, "O2": -1.17, "O3": -1.17, "O4": -1.18, "O5": -1.17, "O6": -1.18, "O7": -1.28}, "mean_basin_volumes_Å3": {"Rb": 25.9, "Zn": 10.7, "H": 1.9, "Se": 16.8, "O": 16.3}}, "ground_state": {"method": "r²SCAN", "program": "our DFT code", "energy_above_hull_meV_per_atom": 0, "magnetic_order": "none"}, "run_times": {"this_property": ["Our DFT code, r²SCAN single point with Bader charges (26 atoms, 112 k-points): 24 s on 16 vCPUs (AMD EPYC)."]}}